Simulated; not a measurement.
{"formula": "Tl2InPaCl8", "space_group": "P2/m", "property": "electric field gradients and quadrupole couplings", "method": {"name": "r²SCAN+rVV10", "program": "dft", "known_error": "In our tests on 74 crystals, 83 quadrupole couplings of various elements lay typically 10% from the measured ones, and within 25% four times in five, though small ones can be far off."}, "notes": ["The gradients are for atoms at rest. Vzz is the tensor's principal value of largest size. A coupling is the size of eQVzz/h, for the isotope's tabulated quadrupole moment Q (Stone, IAEA, INDC(NDS)-0833, 2021). A site's number counts its element's sites in the structure's order. The gradients are calculated with harder PAW data than usual, which can change the gradients at elements other than Pa by about a tenth.", "Spin–orbit coupling is left out, which can move the gradients at and beside Tl, In and Pa. In our tests it moved some heavy elements' by next to nothing, and Bi's in Bi₂Se₃ by over half.", "The remaining notes are on the crystal's structure and ground state.", "Few compounds of Pa have been made, so a missing competing phase is likelier than usual.", "Where empty 5f levels set the gap, that in r²SCAN+rVV10 can be far narrower than a hybrid functional's, and we haven't tested it against measurement.", "With spin–orbit coupling a gap in r²SCAN+rVV10 is usually too narrow, so it needn't be nearer the real one than the gap without."], "caution": "The crystal's structure or ground state is in some doubt; see the notes after the results.", "values": {"sites": {"Tl": {"Vzz_1e21_V_per_m2": 20.9, "asymmetry": 0.55}, "In": {"Vzz_1e21_V_per_m2": -7.11, "asymmetry": 0.04, "isotope": "115In", "quadrupole_coupling_size_MHz": 133, "highest_NQR_line_MHz": 22.1}, "Pa": {"Vzz_1e21_V_per_m2": 28.1, "asymmetry": 0.26, "Vzz_axis": "at 63° to its shortest bond (to Cl)"}, "Cl1": {"Vzz_1e21_V_per_m2": -0.89, "asymmetry": 0.03, "isotope": "35Cl", "quadrupole_coupling_size_MHz": 1.76, "highest_NQR_line_MHz": 0.878}, "Cl2": {"Vzz_1e21_V_per_m2": 3.43, "asymmetry": 0.27, "isotope": "35Cl", "quadrupole_coupling_size_MHz": 6.78, "highest_NQR_line_MHz": 3.43}, "Cl3": {"Vzz_1e21_V_per_m2": 3.83, "asymmetry": 0.3, "isotope": "35Cl", "quadrupole_coupling_size_MHz": 7.56, "highest_NQR_line_MHz": 3.84}}}, "structure": {"cell": {"a": 7.411, "b": 9.556, "c": 5.759, "beta": 106.54}, "sites": [["Tl", "2i", 0, 0.2247, 0], ["In", "1g", 0.5, 0, 0.5], ["Pa", "1h", 0.5, 0.5, 0.5], ["Cl", "2m", 0.2542, 0, -0.0334], ["Cl", "2n", 0.2904, 0.5, 0.0676], ["Cl", "4o", 0.2854, 0.3015, 0.5678]], "relaxed_in": "r²SCAN+rVV10", "starting_structure": "a calculated one from the Alexandria database"}, "ground_state": {"method": "r²SCAN+rVV10", "program": "dft", "energy_above_hull_meV_per_atom": 100, "magnetic_order": "none"}, "notes_on_the_results": {"notes": ["The remaining notes are on the crystal's structure and ground state.", "The crystal's relaxation moved far from the starting structure."]}, "run_times": {"this_property": ["r²SCAN+rVV10 single point with electric field gradients (12 atoms, 96 k-points, 800 eV cutoff): 49 s on 16 vCPUs (Intel Xeon)."]}}